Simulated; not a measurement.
{"formula": "CaTaSbO6", "space_group": "P-31c", "property": "refractive index and optical absorption", "method": {"name": "r²SCAN by independent particles, moved to HSE06's gap, without excitons, local fields, phonons or spin–orbit coupling", "program": "dft", "known_error": "In our tests on 54 crystals with direct gaps over 1.2 eV, it missed the refractive index measured below the gap by 3% on average, while Abbe numbers were about a quarter too high, and absorption near the edge was often only half the measured."}, "notes": ["If p, d or f levels of Sb form a band edge, spin–orbit coupling mixes them, which can brighten a weak or forbidden transition, though not one that parity forbids, and can shrink the spread between polarisations.", "The onsets share the error of HSE06's gap. In our tests on 35 oxides of early transition metals to which it gave over 4 eV, HSE06's gap was always wider than the measured one, mostly an edge of absorption, by 1.0 eV on average.", "The remaining notes are on the crystal's structure and ground state.", "In a wide-gap oxide of Ti, V, Nb, Ta, Mo or W, the gap in r²SCAN is typically 0 to 15% below the measured edge of absorption, by our tests."], "structure": {"cell": {"a": 5.287, "c": 9.955}, "sites": [["Ca", "2b", 0, 0, 0], ["Ta", "2c", "1/3", "2/3", 0.25], ["Sb", "2d", "2/3", "1/3", 0.25], ["O", "12i", -0.001, 0.3705, 0.1413]], "relaxed_in": "r²SCAN", "starting_structure": "a calculated one from the Alexandria database"}, "values": {"refractive_index_at_long_wavelengths": 1.91, "electronic_permittivity": 3.64, "refractive_index_at_589_nm": 1.94, "refractive_index_at_589_nm_by_polarisation": {"across c": 1.99, "along c": 1.85}, "birefringence_at_long_wavelengths": 0.122, "birefringence_at_589_nm": 0.132, "abbe_number": 37, "onset_of_direct_absorption_at_1_per_μm_eV": 5.24, "onset_above_band_gap_eV": 0.36, "onset_of_direct_absorption_at_10_per_μm_eV": 5.6, "direct_absorption_at_589_nm_per_μm": 0, "efficiency_of_an_ideal_solar_cell_0.5_μm_thick_by_direct_absorption_percent": 0.0}, "ground_state": {"method": "r²SCAN", "program": "dft", "energy_above_hull_meV_per_atom": 63, "magnetic_order": "none"}, "notes_on_the_results": {"notes": ["Every transition is moved up by 1.10 eV, which makes the least direct gap 4.95 eV, as in HSE06. The band gap in HSE06 is 4.88 eV, and without phonons nothing is absorbed between the two.", "The transition across r²SCAN's least direct gap, at Γ, is forbidden or nearly so: its Kane energy 2|p|²/m is under 0.01 eV. The first transition at that point whose mean Kane energy is 1 eV or more lies 0.56 eV higher.", "Some polarisation reaches 1 per μm at 5.23 eV, and at 5.34 eV all of them do, a spread of 0.10 eV. By axis, it is first reached at 5.23 eV across c and 5.34 eV along c.", "Up to 12 eV, the mean ε₂, smoothed, has peaks of 3.0 at 6.0 eV, 5.0 at 6.7 eV, 6.7 at 9.9 eV and 4.4 at 11.0 eV."]}, "run_times": {"this_property": ["HSE06 single point with band energies (18 atoms, 32 k-points, bands at 2 k-points): 31 s on 16 vCPUs (AMD EPYC).", "r²SCAN single point with independent-particle optics, 2 runs (18 atoms, 75 k-points): 15 s (1 k-point for the optics, 51 empty bands) and 5.6 min (73 empty bands) on 4 vCPUs (AMD EPYC).", "Together these used 32 vCPU-minutes."]}}